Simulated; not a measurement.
{"formula": "CaCoIn5", "space_group": "P4/mmm", "property": "magnetic moments under pressure", "method": {"name": "r²SCAN, from cells of slightly less and more volume with the shape and atoms relaxed, at 0 K", "program": "dft", "known_error": "In our tests of r²SCAN on three strongly magnetic metals, the net moment's fall with pressure was within 12% of the measured one in two of them, but three times too small in YFe₂, and in 29 crystals whose d ln m/d ln V was 1 or more, another meta-GGA found no magnetic order in half, and typically differed by a factor of two in the rest."}, "notes": ["The remaining notes are on the crystal's structure and ground state.", "r²SCAN puts the magnetic metals Cr, Fe and Co too low in energy beside many of their compounds, so one that has been made can seem unstable, most of all where that element is among its competing phases."], "caution": "The crystal's structure or ground state is in some doubt; see the notes after the results.", "structure": {"cell": {"a": 4.585, "c": 7.514}, "sites": [["Ca", "1a", 0, 0, 0], ["Co", "1b", 0, 0, 0.5], ["In", "1c", 0.5, 0.5, 0], ["In", "4i", 0, 0.5, 0.3067]], "relaxed_in": "r²SCAN", "starting_structure": "a calculated one from the Alexandria database"}, "values": {"log_moment_slope_with_log_volume": 3.54, "hydrostatic_bulk_modulus_GPa": 57.2}, "ground_state": {"method": "r²SCAN", "program": "dft", "energy_above_hull_meV_per_atom": 31, "magnetic_order": "antiferromagnetic"}, "notes_on_the_results": {"notes": ["With 2% less and more volume (steps of 0.02 in ln V), and the shape and atoms relaxed, in the same magnetic order, the pressure changes by +1.20 and −1.09 GPa, which is a bulk modulus of 57.2 GPa. Each 1% of volume changes a by 0.34% and c by 0.31%.", "The integral of the spin density's size, which is 0.21 μB per atom, changes by −7.38% when squeezed and by +6.79% when stretched, so d ln m/d ln V is 3.54.", "The remaining notes are on the crystal's structure and ground state.", "Only some starts reach its moments, and DFT often gives such a metal moments that the real one lacks, so this one's may not be real."]}, "run_times": {"this_property": ["r²SCAN relaxation in a fixed cell, 5 runs (14 atoms, 288 k-points, spin-polarised): from 15 s (3 steps) to 29 s (2 steps) on 16 vCPUs, summing to 1.7 min."]}}